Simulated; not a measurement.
{"formula": "LiGaTe2", "space_group": "I-42d", "property": "the gap, split-off energies, and Rashba and valley splittings of an insulator", "method": {"name": "a study of the band edges with spin–orbit coupling, starting from the crystal as relaxed in r²SCAN+rVV10", "program": "dft", "settings": {"functional": "r2SCAN"}, "run_in": "r²SCAN with spin–orbit coupling", "as_run": ["The DFT code calculated the crystal again in r²SCAN with spin–orbit coupling, self-consistently and with no atom moved."], "in_general": "The DFT code finds the band edges self-consistently with spin–orbit coupling, on the ground state's structure. A Rashba or other linear coefficient is half the slope at which the spins' branches part, from where time reversal joins them. In r²SCAN, split-off energies lie typically 5% under the measurements in Carrier and Wei (arXiv:cond-mat/0403409). One giant Rashba splitting matches Sakano's photoemission (arXiv:1205.3005). The gaps are too narrow. The DFT code gives the levels and spins. Our own scripts take their differences and slopes, and take the crystal field out of a split-off energy by Hopfield's model."}, "notes": ["The DFT code calculated the crystal again in r²SCAN with spin–orbit coupling, self-consistently and with no atom moved."], "values": {"band_gap_with_spin–orbit_coupling_in_r²SCAN_in_eV": 1.83, "split-off_energy_of_the_valence_edge_in_r²SCAN_in_eV": 0.863, "spin_splitting_at_the_valence_edge_in_r²SCAN_in_meV": 7, "linear_coefficient_of_the_valence_edge's_spin_splitting_in_r²SCAN_in_eV_Å": 0.24, "share_of_Rashba's_pattern_in_the_valence_edge's_spins_in_r²SCAN_in_%": 0, "share_of_the_valence_edge's_spins_on_one_axis_in_r²SCAN_in_%": 50, "overall_share_of_the_valence_edge's_spins_on_one_axis_in_r²SCAN_in_%": 50, "split-off_energy_of_the_conduction_edge_in_r²SCAN_in_eV": null, "spin_splitting_at_the_conduction_edge_in_r²SCAN_in_meV": 3, "linear_coefficient_of_the_conduction_edge's_spin_splitting_in_r²SCAN_in_eV_Å": null, "share_of_Rashba's_pattern_in_the_conduction_edge's_spins_in_r²SCAN_in_%": null, "share_of_the_conduction_edge's_spins_on_one_axis_in_r²SCAN_in_%": null, "overall_share_of_the_conduction_edge's_spins_on_one_axis_in_r²SCAN_in_%": null, "valley_splitting_of_the_valence_edge_in_r²SCAN_in_meV": 0}, "structure": {"cell": {"a": 6.335, "c": 11.754}, "sites": [["Li", "4a", 0, 0, 0], ["Ga", "4b", 0, 0, 0.5], ["Te", "8d", 0.2654, 0.25, 0.125]], "relaxed_in": "r²SCAN+rVV10", "starting_structure": "a calculated one from the Materials Project"}, "notes_on_the_results": {"notes": ["Band gap with the coupling: 1.83 eV, indirect, from a point near k = (0.01, 0, 0) to a point near k = (0.01, 0, 0.96), against 2.05 eV without it. Here k is in the reciprocal axes of the conventional cell.", "Without the coupling, the valence edge at Γ has three levels within 198 meV. With it, the second pair of levels there lies 144 meV lower than the first, and the third 949 meV lower. That fits one threefold level which the crystal field has split, with a split-off energy of 863 meV, though the levels' orbitals weren't examined.", "Without the coupling, the conduction edge isn't a threefold level that lies clear of the other bands, so it gets no split-off energy.", "Spins at the valence edge: the band's two branches lie 6.7 meV apart. The edge lies 0.014 Å⁻¹ from Γ, where time reversal makes them meet, and 1.6 meV higher than the band there. Near Γ they part by 2αk, with a linear coefficient α of 0.24 eV Å across [0 0 1] and next to nothing along it. The spins turn the opposite way to k as k goes round the point, in Dresselhaus's pattern. Their component along any one axis makes up at most 50% of their squared length, with each direction of k weighted by its splitting squared. Rashba's pattern makes up 0% of the spins' squared length, with the same weights.", "Spins at the conduction edge: the band's two branches lie 2.9 meV apart. The edge lies 0.026 Å⁻¹ from the zone-boundary point k = (0, 0, 1), where time reversal makes them meet, and 6.9 meV lower than the band there. That is more than the splitting, so the edge has been moved by something else, and no linear coefficient describes it."]}, "run_times": {"this_calculation": ["r²SCAN single point, 2 runs (8 atoms): 9 s (36 k-points) and 10 s (200 k-points) on 4 vCPUs.", "r²SCAN single point with band energies, 2 runs (8 atoms, 36 k-points): 10 s (bands at 24 k-points) and 13 s (bands at 49 k-points) on 4 vCPUs.", "r²SCAN+SOC single point with band energies (8 atoms, 36 k-points, with a search for the band edges over many further k-points): 22 s on 16 vCPUs (AMD EPYC).", "Together these used 8.7 vCPU-minutes."]}}